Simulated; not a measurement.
{"formula": "CuMn3Cr2(PO4)6", "space_group": "P1", "property": "band gap", "method": {"name": "HSE06, without phonons or spin–orbit coupling", "program": "dft", "known_error": "In our tests on 44 magnetic insulators of 3d metals, HSE06 missed the measured gap, mostly an edge of absorption, by 0.7 eV on average, and was usually too wide."}, "notes": ["The least direct gap is taken within one spin.", "HSE06's band edges were sought on its k-mesh, at points where the ground state's bands lie at or near their edges, and where its own levels pointed to a narrower gap. So a place that symmetry doesn't fix is usually taken from those bands, and is only rough.", "HSE06 can hold up moments and open a false gap in a compound that is really a metal, as many with one d electron or a mixed valence are.", "Coordinates of k are in the reciprocal axes of the conventional cell.", "The remaining notes are on the crystal's structure and ground state.", "r²SCAN binds monovalent Cu in oxides too weakly against divalent Cu and the metal, by about 0.1 eV for each Cu atom in our test against measurement. So it makes Cu₂O unstable against CuO and Cu, though the real one is stable.", "r²SCAN+U can choose the wrong magnetic order, or give one to a crystal that really has none.", "With a U, an order of the d orbitals can distort a crystal far more than it really does."], "caution": "The crystal's structure or ground state is in some doubt; see the notes after the results.", "values": {"band_gap_eV": 0.88, "gap_type": "indirect", "valence_top_at": "zone-boundary point k = (0, 0.5, 0)", "conduction_bottom_at": "Γ", "least_direct_gap_eV": 0.97, "least_direct_gap_at": "near k = (0.15, 0.43, 0.22)", "sizes_of_the_largest_moments_within_atomic_spheres_μB": {"Mn": 3.25, "Cr": 2.51, "Cu": 1.15, "O": 0.1}}, "structure": {"cell": {"a": 8.189, "b": 8.237, "c": 8.352, "alpha": 61.84, "beta": 62.39, "gamma": 62.04}, "sites": [["Cu", "1a", 0, 0, 0], ["Mn", "1a", 0.2967, 0.2841, 0.2824], ["Mn", "1a", 0.5041, 0.4968, 0.4999], ["Mn", "1a", 0.7871, 0.7922, 0.7855], ["Cr", "1a", 0.145, 0.1448, 0.1408], ["Cr", "1a", 0.6467, 0.6429, 0.6428], ["P", "1a", 0.1048, 0.6833, 0.3891], ["P", "1a", 0.1895, 0.6037, 0.8923], ["P", "1a", 0.3938, 0.095, 0.6953], ["P", "1a", 0.5996, 0.8938, 0.1964], ["P", "1a", 0.6975, 0.3943, 0.0901], ["P", "1a", 0.8977, 0.1897, 0.5939], ["O", "1a", 0.0355, 0.66, 0.8065], ["O", "1a", 0.05, 0.2087, 0.3898], ["O", "1a", 0.0962, 0.8891, 0.2385], ["O", "1a", 0.1535, 0.7528, 0.9707], ["O", "1a", 0.1573, 0.5266, 0.3109], ["O", "1a", 0.1948, 0.3968, 0.0404], ["O", "1a", 0.2439, 0.0782, 0.8989], ["O", "1a", 0.258, 0.6357, 0.4732], ["O", "1a", 0.3229, 0.128, 0.5433], ["O", "1a", 0.3926, 0.0574, 0.2091], ["O", "1a", 0.3981, 0.5833, 0.7455], ["O", "1a", 0.4674, 0.2523, 0.6544], ["O", "1a", 0.5414, 0.3253, 0.1199], ["O", "1a", 0.5575, 0.889, 0.7089], ["O", "1a", 0.5734, 0.7391, 0.4029], ["O", "1a", 0.6318, 0.8268, 0.0436], ["O", "1a", 0.6579, 0.4642, 0.2449], ["O", "1a", 0.7184, 0.5505, 0.8846], ["O", "1a", 0.7356, 0.3975, 0.5753], ["O", "1a", 0.7567, 0.9582, 0.1703], ["O", "1a", 0.8241, 0.0351, 0.6291], ["O", "1a", 0.899, 0.6957, 0.5347], ["O", "1a", 0.9021, 0.2346, 0.0782], ["O", "1a", 0.9628, 0.1573, 0.7504]], "relaxed_in": "r²SCAN+U (U = 1.7 eV on Mn and 1 eV on Cr)", "starting_structure": "a calculated one from the Alexandria database"}, "ground_state": {"method": "r²SCAN+U", "program": "dft", "energy_above_hull_meV_per_atom": 99, "band_gap_eV": 0.0, "magnetic_order": "ferrimagnetic", "kind_of_order_is_decided_in_this_method": false}, "notes_on_the_results": {"notes": ["Both edges belong to the majority spin.", "The structure was relaxed as a metal's, since r²SCAN+U leaves it no gap.", "The remaining notes are on the crystal's structure and ground state.", "The crystal's relaxation began in space group R3 with 36 atoms in the primitive cell, and didn't keep that symmetry.", "The magnetic order is undecided, since the lowest states are too close to rank with confidence.", "The crystal comes out as a metal with its U, which suits insulators: a U favours moments, and an order of charges or orbitals that would open a gap can be missed."]}, "run_times": {"this_property": ["HSE06 single point with band energies, 5 runs (36 atoms, 36 k-points, spin-polarised): from 3.1 min (bands at 7 k-points) to 6.2 min (bands at 15 k-points) on 32 vCPUs (Intel Xeon), summing to 21 min.", "PBEsol+U single point, 2 runs (36 atoms, 8 k-points, spin-polarised): 35 to 44 s each on 4 vCPUs (Intel Xeon).", "PBEsol+U search for the lowest filling of the orbitals (36 atoms, 8 k-points, spin-polarised, light settings): 92 s on 4 vCPUs (AMD EPYC).", "Together these used 11 vCPU-hours."]}}